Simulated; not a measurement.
{"formula": "CaMg3", "space_group": "Cmcm", "property": "plasma frequency and Fermi velocity", "method": {"name": "r²SCAN", "program": "The DFT code and BoltzTraP2 26.3.1", "known_error": "In our tests on 28 metals, its plasma frequencies missed the measured ones by 13% in the median and were mostly too high, most of all in the magnets Fe and FeSn, at 1.7 and 2.6 times the measured."}, "notes": ["BoltzTraP2 interpolated the bands from 2934 irreducible k-points. The sums over the Fermi surface are at 300 K, without spin–orbit coupling. The plasma frequency is Drude's, unscreened. All electrons are taken to have one mean free path λ, which isn't calculated. Correlations that make electrons heavier are left out.", "The remaining notes are on the crystal's structure and ground state.", "The crystal's structure is within 0.1 Å of space group P6_3/mmc."], "caution": "The crystal's structure or ground state is in some doubt; see the notes after the results.", "structure": {"cell": {"a": 6.82, "b": 11.881, "c": 5.302}, "sites": [["Ca", "4c", 0, 0.1677, 0.25], ["Mg", "4c", 0, 0.6579, 0.25], ["Mg", "8g", 0.238, 0.4214, 0.25]], "relaxed_in": "r²SCAN", "starting_structure": "a calculated one from the Alexandria database"}, "values": {"plasma_frequency_eV": 5.0, "rms_fermi_velocity_1e5_m_per_s": 6.97, "resistivity_times_mean_free_path_1e-16_ohm_m2": 14.3, "lowest_plasma_frequency_eV": 4.52, "highest_plasma_frequency_eV": 5.25, "resistivity_times_mean_free_path_along_best_axis_1e-16_ohm_m2": 13.2, "resistivity_times_mean_free_path_along_worst_axis_1e-16_ohm_m2": 16.6}, "ground_state": {"method": "r²SCAN", "program": "dft", "energy_above_hull_meV_per_atom": 53, "magnetic_order": "none"}, "notes_on_the_results": {"notes": ["The plasma frequency is 5.25 eV along b, 5.19 along a and 4.52 along c, with a root mean square of 5.00. On their own k-mesh, these sums have 0.53 states per eV and atom at the Fermi level.", "The resistivity times λ is 13.2 × 10⁻¹⁶ Ω m² along b, 13.4 along a and 16.6 along c, with a harmonic mean of 14.3.", "The remaining notes are on the crystal's structure and ground state.", "Another structure of this formula, one from the Materials Project in space group Fm-3m, lies 8 meV per atom below the crystal."]}, "run_times": {"this_property": ["r²SCAN single point with band energies (8 atoms, 252 k-points, bands at 72 k-points): 14 s on 4 vCPUs (AMD EPYC).", "r²SCAN single point with band energies, 9 runs (8 atoms, 252 k-points): from 12 s (bands at 406 k-points) to 27 s (bands at 1,467 k-points) on 16 vCPUs (Intel Xeon), summing to 2.8 min.", "BoltzTraP2, band interpolation and Boltzmann transport, 5 runs (8 atoms, 7 bands): from 6 s (72 irreducible k-points) to 46 s (2,934 irreducible k-points) on 4 vCPUs (Intel Xeon), summing to 74 s.", "Together these used 50 vCPU-minutes."]}}